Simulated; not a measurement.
{"material": "amorphous SiO₂/largely crystalline HfO₂ with an oxide layer of 75% In and 25% Lu", "family": "dipole layers between amorphous silica and largely crystalline hafnia", "design": {"dopant": "In", "codopant": "Lu", "share": 25}, "added_cations_1e14_per_cm2": {"In": 5.44, "Lu": 1.81}, "method": "Learned potentials made this structure. NEP89 quenched the two films, and PET-MAD relaxed them, and then, with every mass set to 25 u, melted the middle of the stack at 5000 K, held it at 3200 K for 4.5 ps, cooled it to 1400 K in 9 ps and then to 100 K, and relaxed it. r²SCAN at 500 eV (PAW, Γ point, dipole correction) then relaxed it for up to 12 steps, towards 0.12 eV/Å. Atoms tagged 0 stayed where the potentials put them, and those tagged 2 moved as one body. The undoped stacks' and crystalline oxides' values were calculated beforehand in the DFT code, with the same PAW files. A threshold shift is the vacuum step of a blank, which is the same stack with a layer of HfO₂, less this stack's.", "check_against_measurements": "This method missed its check: for six elements, differences between mean shifts were 0.32 V off, where 0.25 was allowed and predicting no change gives 0.44. That supports a large change's direction, and not its size. The other quantities are unchecked. No measured shift was compared for In. No measured shift was compared for Lu.", "limits": "There is no silicon channel, gate metal or fixed charge, and the layer was put at the interface by hand. The potentials have no explicit long-range electrostatics. PET-MAD's energies favour large dipoles more than r²SCAN's do, so it probably exaggerates differences between layers. The slab's free faces can set its gap. The melt's height is fixed by an assumed volume for each oxide, which the added thickness mostly repeats.", "note": "This is one small glass. Its step scatters from glass to glass by 0.6 to 1.2 V, depending on the layer, so only the mean of many is a prediction. A state's shares are as the DFT code divides it among the atoms, and another division would give other shares.", "zero_of_the_shifts": "The blank only adds HfO₂ to HfO₂, which should shift nothing, yet its vacuum step lies 0.26 ± 0.05 V from that of the stack with no layer, for an unknown cause. So the zero of these shifts is unsure by about that much, and those from the blank were mostly more negative than the measured ones. This layer's mean shift is negative from the blank and positive from the stack with no layer, so the calculation doesn't show which way it moves a threshold.", "threshold_shift_of_all_cells_V": {"mean": -0.205, "standard_error": 0.072, "cells": 127, "mean_from_the_stack_with_no_layer": 0.057}, "r2SCAN": {"vacuum_step_hafnia_less_silica_eV": -1.343, "slab_gap_eV": 3.285, "highest_filled_state_shares": {"Si": 0.0, "O": 0.92, "Hf": 0.04, "In": 0.0, "Lu": 0.04}, "lowest_empty_state_shares": {"Si": 0.03, "O": 0.55, "Hf": 0.04, "In": 0.36, "Lu": 0.01}, "threshold_shift_V": -0.197, "largest_force_left_eV_per_angstrom": 0.524, "dopants": {"In": {"effective_coordination_number": 5.0, "oxygen_bond_angstrom": 2.142, "share_of_its_oxygens_on_Si": 0.41, "share_of_its_oxygens_on_Hf": 0.59}, "Lu": {"effective_coordination_number": 5.75, "oxygen_bond_angstrom": 2.232, "share_of_its_oxygens_on_Si": 0.5, "share_of_its_oxygens_on_Hf": 0.58}}, "Si_O_Si_bridges": 41, "oxygens_on_one_Si": 14, "O_O_bonds": 0}, "structure_from_the_learned_potentials": {"cell_angstrom": [10.5, 10.5, 29.0], "elements": "Si O Si O O O O Si Si Si O Si Si O O O O O Si O O O Si Si O O Si O O Si Si O Si O O O O O Si O O Si O O O O O Si Si O O O O Si Si O O O O O O Si Si O O O O Si O Si O O O Hf Hf O Hf Hf O Hf Hf O O O O O O O O O Hf Hf Hf O O O O O O O Hf Hf Hf Hf O O O O Hf O O O Hf O O Hf O O O O O Hf O O O O O Hf O O O O Hf O Hf Hf Hf Hf O O O O O Hf In O In In O O O O O Lu O In O Lu O In O In O O", "tags": "11111001000011011001110101010110000100111000010100101100000111001011101122211121121121111122211112121112121211111212221211212212111211111211122111111111111111111111", "positions_angstrom": [[6.422, 6.748, 9.627], [0.893, 7.971, 14.866], [0.041, 1.861, 13.488], [3.335, 1.303, 11.991], [7.255, 0.296, 9.84], [4.228, 0.771, 5.953], [3.615, 0.023, 8.307], [0.25, 5.291, 9.693], [8.544, 1.323, 6.068], [1.654, 8.799, 6.573], [7.317, 7.693, 6.05], [6.32, 3.353, 6.105], [7.535, 10.469, 18.537], [7.263, 3.226, 9.888], [10.498, 6.438, 8.494], [3.924, 5.501, 16.311], [6.995, 5.772, 10.809], [3.289, 8.769, 6.404], [4.272, 9.977, 6.922], [6.823, 8.24, 10.043], [9.744, 8.607, 12.013], [7.501, 9.786, 17.0], [1.027, 1.058, 5.784], [5.874, 3.064, 9.108], [3.034, 5.487, 7.97], [4.901, 2.097, 9.965], [7.544, 6.204, 6.692], [9.501, 0.876, 12.543], [8.376, 9.32, 7.933], [4.825, 1.183, 11.288], [7.885, 4.381, 10.832], [3.107, 3.1, 7.079], [0.102, 6.146, 6.914], [7.594, 2.522, 5.52], [7.888, 10.376, 5.653], [9.724, 10.489, 9.982], [9.104, 5.886, 6.385], [1.35, 9.315, 8.114], [1.84, 1.189, 11.418], [7.223, 9.442, 12.28], [9.328, 4.689, 10.176], [2.081, 4.222, 7.614], [1.308, 1.248, 7.39], [0.946, 4.78, 6.607], [2.177, 1.953, 5.006], [1.068, 2.463, 12.173], [8.712, 1.345, 7.713], [6.597, 9.627, 10.798], [7.343, 9.203, 6.653], [6.665, 4.953, 6.112], [5.675, 1.618, 12.557], [1.139, 9.95, 5.526], [5.054, 10.121, 10.92], [4.001, 5.433, 9.296], [8.544, 0.18, 8.837], [5.803, 9.532, 7.045], [6.145, 2.661, 7.583], [0.892, 7.412, 6.264], [7.179, 6.339, 8.271], [1.151, 10.289, 11.801], [1.17, 4.077, 9.016], [10.035, 10.112, 11.558], [2.012, 0.276, 8.501], [4.918, 3.121, 5.268], [3.449, 4.795, 10.631], [10.025, 1.533, 5.424], [1.867, 1.174, 9.824], [8.764, 9.958, 15.948], [5.239, 4.5, 8.876], [3.613, 2.255, 5.779], [4.796, 6.839, 9.519], [5.82, 8.219, 14.408], [2.009, 9.791, 22.145], [9.015, 8.12, 23.276], [0.276, 5.683, 21.667], [10.337, 2.293, 17.878], [8.927, 2.776, 21.139], [7.412, 5.834, 17.801], [9.025, 4.693, 22.173], [4.042, 4.452, 18.245], [5.509, 7.904, 19.46], [7.266, 6.874, 23.403], [4.285, 2.882, 16.089], [7.294, 1.414, 20.942], [5.514, 1.727, 22.85], [1.9, 5.878, 13.646], [9.647, 3.069, 14.048], [3.92, 6.214, 19.559], [1.11, 1.128, 14.413], [4.884, 2.612, 18.799], [3.756, 0.392, 22.682], [7.258, 0.391, 22.694], [5.513, 8.128, 23.269], [7.2, 6.596, 19.778], [3.746, 3.798, 20.642], [9.114, 6.374, 13.541], [8.203, 5.679, 15.957], [3.768, 9.314, 23.986], [2.149, 7.564, 17.365], [9.016, 1.723, 22.866], [0.385, 0.581, 18.663], [8.261, 4.649, 14.184], [3.642, 0.549, 18.889], [3.776, 5.686, 21.666], [8.781, 4.652, 18.581], [2.015, 1.727, 22.848], [7.236, 3.845, 20.62], [2.004, 7.221, 21.469], [7.388, 7.772, 13.513], [4.012, 1.159, 20.854], [6.518, 9.603, 19.44], [2.089, 0.034, 17.635], [1.982, 2.806, 21.068], [5.526, 4.7, 22.163], [8.995, 10.08, 19.156], [0.255, 0.389, 22.693], [5.506, 7.22, 21.463], [3.766, 6.872, 23.406], [5.877, 7.396, 17.61], [0.261, 9.309, 23.994], [3.715, 9.019, 19.454], [6.022, 2.17, 16.927], [7.255, 9.312, 23.994], [5.01, 0.43, 17.505], [2.025, 4.697, 22.164], [0.266, 6.869, 23.412], [7.443, 1.536, 18.229], [7.281, 5.684, 21.665], [0.244, 3.791, 20.487], [3.5, 10.171, 15.012], [0.397, 5.344, 16.46], [5.515, 9.792, 22.134], [5.132, 4.554, 15.0], [2.159, 4.282, 18.366], [0.14, 4.21, 18.158], [9.443, 8.049, 19.603], [5.564, 2.753, 21.04], [2.012, 8.123, 23.274], [2.019, 1.687, 19.411], [0.697, 9.03, 19.556], [0.007, 1.252, 20.822], [9.019, 7.216, 21.468], [9.009, 9.787, 22.148], [2.14, 7.647, 19.269], [2.422, 4.47, 12.282], [5.978, 0.885, 15.18], [4.031, 1.574, 14.343], [1.548, 9.924, 15.646], [6.846, 3.302, 15.025], [3.881, 3.687, 13.656], [6.035, 4.403, 17.287], [0.354, 6.416, 19.684], [8.697, 0.765, 15.091], [5.323, 9.415, 15.991], [6.48, 5.718, 13.883], [0.442, 7.112, 12.787], [7.886, 3.797, 12.325], [7.461, 1.612, 13.668], [0.928, 5.852, 11.076], [2.129, 6.291, 15.718], [8.92, 7.42, 17.847], [9.78, 7.093, 15.971], [8.566, 8.608, 14.994], [10.185, 9.89, 16.751]]}, "structure_after_r2SCAN": {"cell_angstrom": [10.5, 10.5, 29.0], "elements": "Si O Si O O O O Si Si Si O Si Si O O O O O Si O O O Si Si O O Si O O Si Si O Si O O O O O Si O O Si O O O O O Si Si O O O O Si Si O O O O O O Si Si O O O O Si O Si O O O Hf Hf O Hf Hf O Hf Hf O O O O O O O O O Hf Hf Hf O O O O O O O Hf Hf Hf Hf O O O O Hf O O O Hf O O Hf O O O O O Hf O O O O O Hf O O O O Hf O Hf Hf Hf Hf O O O O O Hf In O In In O O O O O Lu O In O Lu O In O In O O", "tags": "11111001000011011001110101010110000100111000010100101100000111001011101122211121121121111122211112121112121211111212221211212212111211111211122111111111111111111111", "positions_angstrom": [[6.471, 6.736, 9.672], [1.014, 8.16, 14.494], [-0.035, 1.898, 13.713], [3.317, 1.22, 11.981], [7.143, 0.263, 9.648], [4.228, 0.771, 5.953], [3.615, 0.023, 8.307], [0.202, 5.222, 9.622], [8.544, 1.323, 6.068], [1.654, 8.799, 6.573], [7.317, 7.693, 6.05], [6.32, 3.353, 6.105], [7.791, 10.847, 18.181], [7.145, 3.086, 9.934], [10.498, 6.438, 8.494], [4.109, 5.787, 15.932], [7.036, 5.664, 10.746], [3.289, 8.769, 6.404], [4.272, 9.977, 6.922], [6.884, 8.146, 10.452], [9.642, 8.694, 11.933], [7.778, 10.223, 16.609], [1.027, 1.058, 5.784], [5.781, 3.04, 9.086], [3.034, 5.487, 7.97], [4.719, 2.06, 9.812], [7.544, 6.204, 6.692], [9.569, 1.065, 12.438], [8.376, 9.32, 7.933], [4.74, 1.19, 11.168], [7.892, 4.272, 10.73], [3.107, 3.1, 7.079], [0.102, 6.146, 6.914], [7.594, 2.522, 5.52], [7.888, 10.376, 5.653], [9.684, 10.563, 9.974], [9.104, 5.886, 6.385], [1.35, 9.315, 8.114], [1.797, 1.212, 11.437], [7.405, 9.95, 12.155], [9.278, 4.53, 9.95], [2.081, 4.222, 7.614], [1.308, 1.248, 7.39], [0.946, 4.78, 6.607], [2.177, 1.953, 5.006], [1.127, 2.546, 12.109], [8.712, 1.345, 7.713], [6.598, 9.728, 10.77], [7.343, 9.203, 6.653], [6.665, 4.953, 6.112], [5.67, 1.809, 12.286], [1.139, 9.95, 5.526], [5.038, 10.111, 10.895], [4.008, 5.494, 9.294], [8.544, 0.18, 8.837], [5.803, 9.532, 7.045], [6.145, 2.661, 7.583], [0.892, 7.412, 6.264], [7.179, 6.339, 8.271], [1.105, 10.291, 11.799], [1.179, 4.037, 8.994], [9.985, 10.223, 11.55], [2.012, 0.276, 8.501], [4.918, 3.121, 5.268], [3.415, 4.986, 10.656], [10.025, 1.533, 5.424], [1.851, 1.142, 9.834], [9.067, 10.278, 15.596], [5.219, 4.509, 8.902], [3.613, 2.255, 5.779], [4.864, 6.889, 9.471], [6.141, 8.439, 14.032], [2.174, 10.177, 21.722], [9.18, 8.505, 22.852], [0.441, 6.069, 21.244], [10.472, 2.624, 17.456], [9.091, 3.172, 20.72], [7.524, 6.17, 17.453], [9.189, 5.079, 21.75], [4.172, 4.606, 17.802], [5.668, 8.29, 19.067], [7.43, 7.26, 22.98], [4.365, 3.144, 16.034], [7.462, 1.796, 20.532], [5.678, 2.113, 22.427], [2.06, 6.002, 13.395], [9.936, 3.401, 13.992], [4.068, 6.642, 19.154], [1.304, 1.24, 14.332], [5.125, 2.836, 18.497], [3.921, 0.778, 22.259], [7.422, 0.777, 22.271], [5.677, 8.514, 22.846], [7.283, 6.909, 19.376], [3.917, 4.208, 20.152], [9.221, 6.508, 13.239], [8.278, 6.067, 15.612], [3.932, 9.7, 23.562], [2.298, 8.028, 16.876], [9.18, 2.109, 22.442], [0.639, 0.983, 18.281], [8.417, 4.806, 14.003], [3.857, 0.925, 18.492], [3.941, 6.072, 21.242], [8.943, 5.019, 18.19], [2.179, 2.113, 22.424], [7.406, 4.222, 20.217], [2.169, 7.606, 21.046], [7.684, 7.995, 13.09], [4.091, 1.572, 20.463], [6.874, 9.875, 19.09], [2.33, 0.43, 17.265], [2.163, 3.179, 20.654], [5.691, 5.086, 21.739], [9.266, 10.523, 18.778], [0.42, 0.775, 22.27], [5.671, 7.605, 21.04], [3.93, 7.258, 22.983], [6.038, 7.824, 17.194], [0.426, 9.695, 23.571], [3.89, 9.395, 19.074], [6.225, 2.424, 16.598], [7.42, 9.698, 23.571], [5.299, 0.632, 17.213], [2.19, 5.083, 21.741], [0.431, 7.254, 22.989], [7.66, 1.916, 17.902], [7.445, 6.07, 21.242], [0.411, 4.183, 20.057], [3.754, 10.27, 14.771], [0.464, 5.643, 16.08], [5.679, 10.178, 21.71], [5.27, 4.762, 14.648], [2.28, 4.862, 17.914], [0.283, 4.532, 17.785], [9.656, 8.482, 19.214], [5.731, 3.139, 20.626], [2.176, 8.509, 22.851], [2.245, 2.207, 18.91], [0.938, 9.413, 19.135], [0.263, 1.663, 20.407], [9.183, 7.602, 21.044], [9.174, 10.173, 21.725], [2.34, 7.976, 18.836], [2.289, 4.371, 12.195], [6.135, 1.119, 14.882], [4.032, 1.732, 14.211], [1.842, 9.923, 15.449], [6.969, 3.498, 14.83], [3.936, 3.738, 13.499], [6.178, 4.722, 17.01], [0.528, 6.826, 19.274], [9.132, 1.158, 14.762], [5.611, 9.562, 15.684], [6.589, 5.82, 13.571], [0.583, 7.23, 12.552], [8.021, 3.731, 12.238], [7.47, 1.707, 13.266], [0.798, 5.784, 11.013], [2.261, 6.482, 15.418], [9.039, 7.812, 17.514], [9.902, 7.413, 15.664], [8.791, 8.985, 14.613], [10.435, 10.12, 16.436]]}, "run_times": ["melt and quench of 2 cells with the learned potential PET-MAD, 64 runs (164 atoms): 2,206 to 5,253 s each on 4 vCPUs (AMD EPYC, Intel Xeon).", "r²SCAN relaxation, 128 runs (164 atoms): 121 to 874 s each on 16 vCPUs (AMD EPYC, Intel Xeon).", "HSE06 single point, 4 runs (164 atoms): 380 to 559 s each on 16 vCPUs (AMD EPYC)."]}